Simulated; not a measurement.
{"material": "Hg₀.₁₂₅Mg₀.₈₇₅Se/InAs on CdS₀.₂₅Se₀.₇₅(110)", "family": "junctions between semiconductors of different families", "design": {"substrate": "CdS0.25Se0.75", "face": "110", "first": "Hg0.125Mg0.875Se", "second": "InAs"}, "junction": "Hg₀.₁₂₅Mg₀.₈₇₅Se/InAs on CdS₀.₂₅Se₀.₇₅(110)", "substrate": "CdS0.25Se0.75", "face": "110", "method": "VASP. Each layer is strained to the substrate's lattice and relaxed in r²SCAN+rVV10. Its band edges are HSE06's, plus the shift that spin–orbit coupling gives the valence edge in r²SCAN. A superlattice of the two, relaxed in r²SCAN, lines them up. An alloy's conduction edge is the centre of its lowest unfolded valley. Its valence edge comes from the centre of its cell's three top levels, split again by the standard three-band formula, with its parents' calculated splitting under this strain and the cell's own strength of spin–orbit coupling.", "check_against_measurements": {"summary": "Against 14 measured junctions between families, the barrier for holes missed by 0.38 eV on average and by up to 0.75. Ten have germanium or its tin alloy as one side, six of them from one laboratory, and all ten steps came out too large in size. Only two join a III–V to a II–VI, and both came out about 0.2 eV too small. The other two, with silicon and copper chloride, came out 0.6 eV too small, and silicon-rich layers were left out of these rules after that was seen. Ten were measured on (001), where the offset depends on the interface's make-up, and all were calculated on (110). Barriers for electrons missed by 0.34 on average, their changes were no better than predicting none, and the gaps weren't scored.", "properties": {"barrier for holes": {"bar": "missed, with values 0.38 eV off on average against a bar of 0.34, though its error in a change is 0.17 where predicting no change has 0.49", "least_change_taken_as_resolved": "0.65 eV"}}, "failed": {"barrier for electrons": "an error in a change of 0.34 eV, against a bar of 0.17 and 0.33 for predicting no change"}}, "limits": "The atoms are at rest and the interfaces abrupt. Each layer is taken as coherent and uniform, whether or not it could be grown so. This method's gaps are mostly too small, by up to about 0.3 eV in cubic III–V compounds, 0.5 in cubic II–VI ones and 0.9 in ZnO, so it can close a narrow gap that is really open. Real interfaces between families mix and dope each other, which is left out. Against the centre of the top levels in cells of 256 atoms, in r²SCAN without spin–orbit coupling, an alloy's valence edge was mostly within 0.04 eV, but up to 0.12 too low in alloys of very unlike anions, whose highest, partly localised level lay up to 0.18 above it. The small cell also mixes the valleys, so the conduction edge can lie 0.3 eV above the cell's lowest level, and is then uncertain by about 0.1.", "definition": "A barrier is the step in energy that a carrier meets in passing from the first layer into the second, as the mean of the superlattice's two interfaces. For electrons it is the second layer's conduction edge less the first's, and for holes the first layer's valence edge less the second's.", "barriers_eV": {"HSE06": {"electrons": -0.789, "holes": -1.366}, "HSE06 with spin–orbit coupling": {"electrons": -0.789, "holes": -1.398}}, "alignment_as_calculated": "of type I, with both carriers in the second layer", "first_layer": {"material": "Hg0.125Mg0.875Se", "cell": "one special quasirandom structure of 32 atoms", "unstrained_a_by_Vegards_law_A": 5.963, "mean_strain_in_plane_percent": 1.49, "strain_along_growth_axis_percent": -1.44, "mean_tensile_stress_in_plane_GPa": 1.2, "mean_bond_lengths_A": {"Hg–Se": 2.682, "Mg–Se": 2.584}, "band_gap_eV": {"HSE06": 2.577, "HSE06 with spin–orbit coupling": 2.509}, "HSE06_valleys_above_conduction_edge_eV": {"Γ": [0.0], "X": [1.38, 1.4, 1.39], "Δ": [1.55, 1.56, 1.54], "L": [1.79, 1.81, 1.91, 1.95]}, "splitting_of_top_two_valence_bands_from_its_parents_under_this_strain_eV": 0.112, "small_cells_own_highest_level_above_the_valence_edge_eV": 0.033, "structure_before_relaxing": {"cell_A": [[8.559, 0.0, 0.0], [0.0, 12.104, 0.0], [0.0, 0.0, 8.358]], "symbols": ["Hg", "Se", "Mg", "Se", "Mg", "Se", "Hg", "Se", "Mg", "Se", "Mg", "Se", "Mg", "Se", "Mg", "Se", "Mg", "Se", "Mg", "Se", "Mg", "Se", "Mg", "Se", "Mg", "Se", "Mg", "Se", "Mg", "Se", "Mg", "Se"], "positions_A": [[0.0, 0.0, 1.045], [0.0, 1.513, 3.134], [2.14, 3.026, 3.134], [2.14, 4.539, 1.045], [0.0, 0.0, 5.224], [0.0, 1.513, 7.314], [2.14, 3.026, 7.314], [2.14, 4.539, 5.224], [0.0, 6.052, 1.045], [0.0, 7.565, 3.134], [2.14, 9.078, 3.134], [2.14, 10.591, 1.045], [0.0, 6.052, 5.224], [0.0, 7.565, 7.314], [2.14, 9.078, 7.314], [2.14, 10.591, 5.224], [4.279, 0.0, 1.045], [4.279, 1.513, 3.134], [6.419, 3.026, 3.134], [6.419, 4.539, 1.045], [4.279, 0.0, 5.224], [4.279, 1.513, 7.314], [6.419, 3.026, 7.314], [6.419, 4.539, 5.224], [4.279, 6.052, 1.045], [4.279, 7.565, 3.134], [6.419, 9.078, 3.134], [6.419, 10.591, 1.045], [4.279, 6.052, 5.224], [4.279, 7.565, 7.314], [6.419, 9.078, 7.314], [6.419, 10.591, 5.224]]}, "structure_after_relaxing": {"cell_A": [[8.559, 0.0, 0.0], [0.0, 12.104, 0.0], [0.0, 0.0, 8.312]], "symbols": ["Hg", "Se", "Mg", "Se", "Mg", "Se", "Hg", "Se", "Mg", "Se", "Mg", "Se", "Mg", "Se", "Mg", "Se", "Mg", "Se", "Mg", "Se", "Mg", "Se", "Mg", "Se", "Mg", "Se", "Mg", "Se", "Mg", "Se", "Mg", "Se"], "positions_A": [[-0.013, -0.029, 1.078], [-0.009, 1.592, 3.209], [2.162, 2.994, 3.118], [2.142, 4.604, 1.107], [-0.001, -0.062, 5.191], [-0.076, 1.526, 7.212], [2.144, 3.018, 7.255], [2.144, 4.625, 5.109], [-0.003, 6.048, 1.039], [-0.007, 7.591, 3.113], [2.144, 9.045, 3.126], [2.206, 10.556, 1.043], [-0.007, 6.054, 5.192], [0.016, 7.581, 7.273], [2.161, 9.047, 7.27], [2.145, 10.594, 5.196], [4.278, -0.006, 1.04], [4.288, 1.525, 3.115], [6.395, 3.044, 3.118], [6.418, 4.57, 1.038], [4.281, -0.039, 5.175], [4.348, 1.479, 7.257], [6.396, 3.05, 7.27], [6.415, 4.579, 5.194], [4.284, 6.048, 1.038], [4.278, 7.577, 3.117], [6.407, 9.046, 3.123], [6.338, 10.542, 1.042], [4.286, 6.053, 5.193], [4.292, 7.574, 7.27], [6.436, 9.045, 7.268], [6.417, 10.585, 5.192]]}}, "second_layer": {"material": "InAs", "cell": "four atoms", "unstrained_a_by_Vegards_law_A": 6.086, "mean_strain_in_plane_percent": -0.56, "strain_along_growth_axis_percent": 0.43, "mean_tensile_stress_in_plane_GPa": -0.7, "mean_bond_lengths_A": {"In–As": 2.629}, "band_gap_eV": {"HSE06": 0.422, "HSE06 with spin–orbit coupling": 0.322}, "HSE06_valleys_above_conduction_edge_eV": {"Γ": [0.0], "L": [1.21, 1.21, 1.12, 1.12], "X": [1.7, 1.7, 1.66], "Δ": [1.76, 1.76, 1.73]}, "r2SCAN_splitting_of_top_two_valence_bands_eV": 0.038, "structure_before_relaxing": {"cell_A": [[4.279, 0.0, 0.0], [0.0, 6.052, 0.0], [0.0, 0.0, 4.318]], "symbols": ["In", "As", "In", "As"], "positions_A": [[0.0, 0.0, 1.079], [0.0, 1.513, 3.238], [2.14, 3.026, 3.238], [2.14, 4.539, 1.079]]}, "structure_after_relaxing": {"cell_A": [[4.279, 0.0, 0.0], [0.0, 6.052, 0.0], [0.0, 0.0, 4.322]], "symbols": ["In", "As", "In", "As"], "positions_A": [[0.0, 0.005, 1.08], [-0.0, 1.508, 3.241], [2.14, 3.031, 3.241], [2.14, 4.534, 1.08]]}}, "superlattice_before_relaxing": {"cell_A": [[8.559, 0.0, 0.0], [0.0, 12.104, 0.0], [0.0, 0.0, 33.91]], "symbols": ["Hg", "Se", "Mg", "Se", "Mg", "Se", "Hg", "Se", "Mg", "Se", "Mg", "Se", "Mg", "Se", "Mg", "Se", "Mg", "Se", "Mg", "Se", "Mg", "Se", "Mg", "Se", "Mg", "Se", "Mg", "Se", "Mg", "Se", "Mg", "Se", "Hg", "Se", "Mg", "Se", "Mg", "Se", "Hg", "Se", "Mg", "Se", "Mg", "Se", "Mg", "Se", "Mg", "Se", "Mg", "Se", "Mg", "Se", "Mg", "Se", "Mg", "Se", "Mg", "Se", "Mg", "Se", "Mg", "Se", "Mg", "Se", "In", "As", "In", "As", "In", "As", "In", "As", "In", "As", "In", "As", "In", "As", "In", "As", "In", "As", "In", "As", "In", "As", "In", "As", "In", "As", "In", "As", "In", "As", "In", "As", "In", "As", "In", "As", "In", "As", "In", "As", "In", "As", "In", "As", "In", "As", "In", "As", "In", "As", "In", "As", "In", "As", "In", "As", "In", "As", "In", "As", "In", "As", "In", "As"], "positions_A": [[8.546, 12.075, 1.078], [8.55, 1.592, 3.209], [2.162, 2.994, 3.118], [2.142, 4.604, 1.107], [8.558, 12.042, 5.191], [8.483, 1.526, 7.212], [2.144, 3.018, 7.255], [2.144, 4.625, 5.109], [8.556, 6.048, 1.039], [8.552, 7.591, 3.113], [2.144, 9.045, 3.126], [2.206, 10.556, 1.043], [8.552, 6.054, 5.192], [0.016, 7.581, 7.273], [2.161, 9.047, 7.27], [2.145, 10.594, 5.196], [4.278, 12.098, 1.04], [4.288, 1.525, 3.115], [6.395, 3.044, 3.118], [6.418, 4.57, 1.038], [4.281, 12.065, 5.175], [4.348, 1.479, 7.257], [6.396, 3.05, 7.27], [6.415, 4.579, 5.194], [4.284, 6.048, 1.038], [4.278, 7.577, 3.117], [6.407, 9.046, 3.123], [6.338, 10.542, 1.042], [4.286, 6.053, 5.193], [4.292, 7.574, 7.27], [6.436, 9.045, 7.268], [6.417, 10.585, 5.192], [8.546, 12.075, 9.39], [8.55, 1.592, 11.521], [2.162, 2.994, 11.429], [2.142, 4.604, 9.419], [8.558, 12.042, 13.503], [8.483, 1.526, 15.524], [2.144, 3.018, 15.567], [2.144, 4.625, 13.421], [8.556, 6.048, 9.351], [8.552, 7.591, 11.424], [2.144, 9.045, 11.437], [2.206, 10.556, 9.355], [8.552, 6.054, 13.503], [0.016, 7.581, 15.585], [2.161, 9.047, 15.582], [2.145, 10.594, 13.507], [4.278, 12.098, 9.351], [4.288, 1.525, 11.426], [6.395, 3.044, 11.429], [6.418, 4.57, 9.35], [4.281, 12.065, 13.486], [4.348, 1.479, 15.568], [6.396, 3.05, 15.582], [6.415, 4.579, 13.506], [4.284, 6.048, 9.35], [4.278, 7.577, 11.429], [6.407, 9.046, 11.434], [6.338, 10.542, 9.353], [4.286, 6.053, 13.505], [4.292, 7.574, 15.582], [6.436, 9.045, 15.58], [6.417, 10.585, 13.504], [8.559, 0.005, 17.703], [8.559, 1.508, 19.864], [2.14, 3.031, 19.864], [2.14, 4.534, 17.703], [8.559, 0.005, 22.025], [8.559, 1.508, 24.186], [2.14, 3.031, 24.186], [2.14, 4.534, 22.025], [8.559, 0.005, 26.347], [8.559, 1.508, 28.508], [2.14, 3.031, 28.508], [2.14, 4.534, 26.347], [8.559, 0.005, 30.669], [8.559, 1.508, 32.83], [2.14, 3.031, 32.83], [2.14, 4.534, 30.669], [8.559, 6.057, 17.703], [8.559, 7.56, 19.864], [2.14, 9.083, 19.864], [2.14, 10.586, 17.703], [8.559, 6.057, 22.025], [8.559, 7.56, 24.186], [2.14, 9.083, 24.186], [2.14, 10.586, 22.025], [8.559, 6.057, 26.347], [8.559, 7.56, 28.508], [2.14, 9.083, 28.508], [2.14, 10.586, 26.347], [8.559, 6.057, 30.669], [8.559, 7.56, 32.83], [2.14, 9.083, 32.83], [2.14, 10.586, 30.669], [4.279, 0.005, 17.703], [4.279, 1.508, 19.864], [6.419, 3.031, 19.864], [6.419, 4.534, 17.703], [4.279, 0.005, 22.025], [4.279, 1.508, 24.186], [6.419, 3.031, 24.186], [6.419, 4.534, 22.025], [4.279, 0.005, 26.347], [4.279, 1.508, 28.508], [6.419, 3.031, 28.508], [6.419, 4.534, 26.347], [4.279, 0.005, 30.669], [4.279, 1.508, 32.83], [6.419, 3.031, 32.83], [6.419, 4.534, 30.669], [4.279, 6.057, 17.703], [4.279, 7.56, 19.864], [6.419, 9.083, 19.864], [6.419, 10.586, 17.703], [4.279, 6.057, 22.025], [4.279, 7.56, 24.186], [6.419, 9.083, 24.186], [6.419, 10.586, 22.025], [4.279, 6.057, 26.347], [4.279, 7.56, 28.508], [6.419, 9.083, 28.508], [6.419, 10.586, 26.347], [4.279, 6.057, 30.669], [4.279, 7.56, 32.83], [6.419, 9.083, 32.83], [6.419, 10.586, 30.669]]}, "superlattice_after_relaxing": {"cell_A": [[8.559, 0.0, 0.0], [0.0, 12.104, 0.0], [0.0, 0.0, 33.91]], "symbols": ["Hg", "Se", "Mg", "Se", "Mg", "Se", "Hg", "Se", "Mg", "Se", "Mg", "Se", "Mg", "Se", "Mg", "Se", "Mg", "Se", "Mg", "Se", "Mg", "Se", "Mg", "Se", "Mg", "Se", "Mg", "Se", "Mg", "Se", "Mg", "Se", "Hg", "Se", "Mg", "Se", "Mg", "Se", "Hg", "Se", "Mg", "Se", "Mg", "Se", "Mg", "Se", "Mg", "Se", "Mg", "Se", "Mg", "Se", "Mg", "Se", "Mg", "Se", "Mg", "Se", "Mg", "Se", "Mg", "Se", "Mg", "Se", "In", "As", "In", "As", "In", "As", "In", "As", "In", "As", "In", "As", "In", "As", "In", "As", "In", "As", "In", "As", "In", "As", "In", "As", "In", "As", "In", "As", "In", "As", "In", "As", "In", "As", "In", "As", "In", "As", "In", "As", "In", "As", "In", "As", "In", "As", "In", "As", "In", "As", "In", "As", "In", "As", "In", "As", "In", "As", "In", "As", "In", "As", "In", "As"], "positions_A": [[8.561, 12.2, 0.884], [8.561, 1.507, 3.222], [2.147, 2.916, 3.132], [2.145, 4.509, 1.078], [8.561, 11.971, 5.187], [8.49, 1.449, 7.213], [2.151, 2.951, 7.249], [2.149, 4.568, 5.099], [8.56, 5.984, 1.079], [8.559, 7.512, 3.147], [2.139, 8.968, 3.139], [2.178, 10.529, 1.088], [8.545, 5.977, 5.214], [-0.002, 7.511, 7.281], [2.141, 8.972, 7.256], [2.147, 10.523, 5.196], [4.28, 12.03, 1.092], [4.283, 1.461, 3.16], [6.418, 2.924, 3.158], [6.418, 4.508, 1.096], [4.287, 11.991, 5.201], [4.358, 1.406, 7.275], [6.409, 2.976, 7.271], [6.415, 4.504, 5.198], [4.282, 5.993, 1.084], [4.287, 7.52, 3.148], [6.427, 8.971, 3.126], [6.385, 10.534, 1.08], [4.298, 5.986, 5.211], [4.28, 7.503, 7.28], [6.415, 8.974, 7.252], [6.42, 10.514, 5.185], [8.545, 11.986, 9.387], [8.554, 1.517, 11.516], [2.153, 2.935, 11.421], [2.141, 4.544, 9.412], [8.562, 11.982, 13.495], [8.521, 1.441, 15.546], [2.137, 3.106, 15.744], [2.139, 4.537, 13.418], [8.546, 5.979, 9.356], [8.549, 7.516, 11.428], [2.141, 8.959, 11.421], [2.21, 10.471, 9.345], [8.553, 5.948, 13.475], [-0.005, 7.54, 15.531], [2.137, 9.016, 15.546], [2.14, 10.527, 13.463], [4.274, 12.023, 9.365], [4.28, 1.46, 11.427], [6.402, 2.95, 11.41], [6.418, 4.495, 9.347], [4.273, 11.993, 13.474], [4.315, 1.443, 15.532], [6.419, 2.943, 15.528], [6.414, 4.493, 13.475], [4.292, 5.981, 9.359], [4.283, 7.503, 11.441], [6.412, 8.968, 11.426], [6.33, 10.459, 9.345], [4.28, 5.948, 13.49], [4.281, 7.544, 15.539], [6.418, 9.025, 15.54], [6.416, 10.536, 13.462], [8.551, -0.033, 17.778], [8.548, 1.586, 19.847], [2.14, 3.091, 19.888], [2.139, 4.651, 17.775], [8.559, 0.087, 22.015], [8.56, 1.589, 24.176], [2.14, 3.111, 24.2], [2.14, 4.608, 22.039], [8.559, 0.083, 26.331], [8.559, 1.581, 28.493], [2.142, 3.107, 28.512], [2.14, 4.615, 26.357], [8.559, 0.064, 30.644], [8.561, 1.627, 32.754], [2.198, 3.053, 32.732], [2.145, 4.641, 30.653], [8.5, 6.077, 17.793], [8.554, 7.663, 19.877], [2.14, 9.195, 19.823], [2.138, 10.587, 17.609], [8.558, 6.135, 22.025], [8.559, 7.637, 24.188], [2.14, 9.163, 24.181], [2.14, 10.662, 22.015], [8.558, 6.139, 26.355], [8.559, 7.638, 28.52], [2.14, 9.167, 28.514], [2.139, 10.663, 26.346], [8.559, 6.171, 30.711], [8.56, 7.561, 32.928], [2.146, 9.046, 32.764], [2.151, 10.661, 30.688], [4.285, -0.034, 17.771], [4.289, 1.584, 19.844], [6.418, 3.137, 19.83], [6.418, 4.52, 17.599], [4.279, 0.089, 22.018], [4.278, 1.586, 24.186], [6.418, 3.109, 24.183], [6.419, 4.607, 22.016], [4.28, 0.082, 26.348], [4.28, 1.579, 28.516], [6.419, 3.108, 28.509], [6.42, 4.611, 26.347], [4.281, 0.109, 30.703], [4.28, 1.497, 32.93], [6.363, 3.051, 32.739], [6.415, 4.638, 30.656], [4.337, 6.076, 17.796], [4.283, 7.663, 19.878], [6.418, 9.2, 19.85], [6.419, 10.568, 17.624], [4.28, 6.134, 22.024], [4.279, 7.637, 24.184], [6.419, 9.161, 24.188], [6.419, 10.67, 22.032], [4.28, 6.137, 26.348], [4.28, 7.645, 28.502], [6.42, 9.167, 28.515], [6.42, 10.663, 26.35], [4.281, 6.177, 30.685], [4.281, 7.543, 32.913], [6.414, 9.046, 32.76], [6.41, 10.661, 30.687]]}, "run_times": ["r²SCAN+rVV10 relaxation of a strained layer in VASP, 2 runs (4 to 32 atoms): 154 to 4,333 s each on 16 vCPUs (Intel Xeon).", "r²SCAN and HSE06 levels of a strained layer in VASP, 2 runs (4 to 32 atoms): 218 to 828 s each on 16 vCPUs (AMD EPYC, Intel Xeon).", "r²SCAN levels of a strained layer, without and with spin–orbit coupling, in VASP, 2 runs (4 to 32 atoms): 27 to 447 s each on 16 vCPUs (AMD EPYC).", "r²SCAN relaxation of the superlattice in VASP (128 atoms): 2,035 s on 60 vCPUs (Intel Xeon)."]}